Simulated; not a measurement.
{"property": "XPS core-level shifts at a defect", "host": "α-quartz SiO₂", "formula": "SiO2", "space_group": "P3_221", "defect": "an interstitial O", "symbol": "O_i(0)", "charge": 0, "series": ["Core-level shifts of the host's atoms around native defects in α-quartz SiO₂"], "method": "Every value is calculated by DFT, and not measured, in the plane-wave PAW program VASP 6.6.1. The cell has 144 sites, on a lattice from r²SCAN in our DFT code, with one mean-value k-point, a cutoff of 410 eV and the PAW files O and Si_GW. The start is the lowest state of this charge in an earlier search of many sites, shapes and spins, in r²SCAN and HSE06. Its relaxation is in the meta-GGA r²SCAN, as a closed shell. That state's bonds, charges and core levels are used to choose at most three atoms, within 5.5 Å of the defect. On that structure, r²SCAN, the screened hybrid HSE06 and the GGA PBEsol give each one's binding energy as the difference of two total energies (ΔSCF), without and with a whole core hole. Its electron leaves the cell, the valence electrons relax, and the atoms and the other core electrons are held. The hole has no spin, and there is no spin–orbit coupling. Such an energy holds a constant of the PAW file, so only its shift is given, from a reference in the same supercell. Our own code aligns each cell with the perfect one by its far atoms' core levels, and takes out the potential of a charged defect's images, as Kumagai and Oba's point charges (Phys. Rev. B 89, 195205) in the crystal's calculated static permittivity. Bader charges are from critic2, with the smooth valence density summed in the whole density's basins, so they can differ from all-electron ones. The warm-ups start from neutral atoms' density, which in a charged cell draws a harmless warning from VASP's mixer (BRMIX).", "definitions": "A positive shift is to a higher binding energy. It's that between two peaks of one sample, with one Fermi level, in the limit of few defects. A defect that moves the Fermi level also moves all the peaks together, which isn't counted. A charged defect's own potential is counted, with no screening by free carriers or by a nearby defect of the other sign. The initial-state part is from the Kohn–Sham core level in the ground state, and the screening part is the rest, which is negative where the electrons screen the hole better than at the reference. The final state is the one that an SCF with a closed shell reached, and there are no satellites, widths or intensities. Few atoms lie beside a dilute defect, so a shift doesn't show that its peak could be seen. A small v is a vacancy.", "lab_check": "This method missed its lab check, whose mark was a mean miss of 25%. On 36 shifts of a host's atom with one or two known bonds changed, r²SCAN's mean miss was 0.63 eV, or 56% of the measured shifts' mean size (59% in HSE06 and 52% in PBEsol). Of the 34 that were measured at 0.3 eV or more, it gave 33 the right sign and 1 almost no shift, but it gave the smaller shift of Si–H in silicon the wrong sign. All are lines of O, C, Si, Ge or As, so no metal's line was checked, and none was measured at a lone defect in a bulk crystal. They are of the same bond at a surface, at an interface or in a film, where its strain, screening and charge differ. Our shift was too large in 13 of the 14 where our defect was charged (mostly O–H), and too small in 15 of the 22 where it was neutral. On 6 shifts between two forms of a guest, mostly in heavily doped or implanted samples, r²SCAN's mean miss was 2.55 eV (89%), with every sign right. Most of that miss is from two shifts in SiO₂ between forms of opposite charge, which it made about 2.5 times too large.", "known_error": "In our tests in r²SCAN, a cell about twice as large moved 35 shifts at 16 charged defects by a mean 0.02 eV (1.5% of their mean size) and at most 0.08, and 12 shifts at 6 neutral ones by a mean 0.04 eV (6%) and at most 0.15, at a deep defect in silicon. A cutoff of 600 eV with harder PAW files for the light elements moved 20 shifts by a mean 0.01 eV (0.7%). Like atoms' core levels in the perfect cells differ by up to 0.04 eV, and mostly by under 0.01, so a shift of under 0.1 eV means little. Searching 61 defects again, with three times the random moves, found a lower state at 7 of their 183 stable charges (4%).", "notes": ["In our tests on a few gas molecules, the frozen core of this PAW file for Si made Si 2p shifts about 10% larger than all-electron ΔSCF's in PySCF with bonds to F or Cl, and about 20% with bonds to O."], "lines": [{"line": "O 1s", "atom": "O1", "which": "part of the defect itself, on no site of O's own or sharing one", "neighbours_in_r²SCAN": "1 O at 1.48 Å and 1 Si at 1.66 Å", "Bader_charge_in_r²SCAN_e": -0.8, "against": "the line of O in the perfect crystal", "note": "With the hole the lowest empty level lies only 0.18 eV in PBEsol above the highest filled one, at this k-point. So some charge may have fallen towards that hole, or another final state may lie close by, and this shift is less sure.", "shift_eV": {"r²SCAN": 0.85, "HSE06": 1.02, "PBEsol": 0.81}, "agreement_between_methods": "The three methods agree on the sign. They span 0.21 eV, or 24% of their mean size.", "parts_in_r²SCAN_eV": {"initial_state": 1.37, "screening": -0.52}, "alignment_and_images_included_in_r²SCAN_eV": 0.03, "reference_sites_in_r²SCAN": [{"neighbours": "2 Si at 1.61 to 1.62 Å", "Bader_charge_e": -1.62}], "shift_in_r²SCAN_in_a_cell_of_288_sites_eV": 0.84}, {"line": "Si 2p", "atom": "Si19", "which": "of the Si at and around the defect, the one with the largest initial-state shift, which is on or near a site of its own, 4.3 Å from the nearest part of the defect", "neighbours_in_r²SCAN": "4 O at 1.61 to 1.62 Å", "Bader_charge_in_r²SCAN_e": 3.23, "against": "the line of Si in the perfect crystal", "shift_eV": {"r²SCAN": 0.1, "HSE06": 0.1, "PBEsol": 0.09}, "agreement_between_methods": "The three methods agree that it's within 0.1 eV of zero. They span 0.01 eV.", "parts_in_r²SCAN_eV": {"initial_state": 0.1, "screening": 0.0}, "alignment_and_images_included_in_r²SCAN_eV": 0.03, "reference_sites_in_r²SCAN": [{"neighbours": "4 O at 1.61 to 1.62 Å", "Bader_charge_e": 3.23}], "shift_in_r²SCAN_in_a_cell_of_288_sites_eV": 0.11}], "structure_in_r²SCAN": {"shape": "One O lies 0.84 Å from a 2-fold site of O, with 1 O at 1.48 Å and 1 Si at 1.66 Å. Of the host's other atoms, these have drawn apart: O–Si from 1.62 to 2.34 Å.", "largest_force_eV_per_Å": 0.03, "triplet_above_the_closed_shell_at_this_structure_and_k_point_eV": 4.13, "nearest_and_most_shifted_atoms": {"columns": "atom, x, y and z (Å from the defect's middle), Bader charge (e), and initial-state shift (eV; O 1s and Si 2p) from its own site in the perfect crystal, or for one of the defect's own atoms from its reference", "rows": ["O1 0.000 0.000 0.000 -0.80 +1.37", "O2 0.850 0.298 -1.177 -0.85 +1.42", "Si3 0.401 1.360 0.856 +3.22 -0.06", "O4 -0.477 1.047 2.167 -1.60 +0.01", "Si5 1.693 -1.098 -1.413 +3.21 +0.02", "O6 -0.040 2.678 0.048 -1.61 +0.07", "O7 1.954 1.464 1.252 -1.61 +0.10", "O8 2.500 -1.591 -0.109 -1.61 +0.20", "O9 -2.497 -1.674 -0.043 -1.61 -0.09", "O10 0.684 -2.254 -1.889 -1.61 +0.10", "O11 -0.494 -2.803 1.247 -1.62 -0.07", "O12 -1.837 2.052 -1.826 -1.61 -0.03", "O13 -2.424 -0.437 -2.389 -1.61 -0.04", "Si14 -2.046 1.109 2.531 +3.23 -0.07", "O15 -2.907 1.537 1.233 -1.62 +0.08", "Si16 -0.940 3.226 -1.184 +3.23 +0.02", "O17 2.673 -0.568 -2.579 -1.60 +0.12", "O18 -0.488 0.745 -3.723 -1.61 -0.11", "Si19 3.005 -2.983 0.556 +3.23 +0.10"]}, "primitive_cell_Å": ["4.9192 0.0000 0.0000", "-2.4596 4.2602 0.0000", "0.0000 0.0000 5.4160"], "supercell_matrix": [[-2, 1, 0], [-2, -3, 0], [2, 1, 2]], "nearest_image_Å": 13}, "run_times": ["r²SCAN relaxation in VASP, with core levels and a triplet's single point (145 atoms): 1,168 s on 16 vCPUs (AMD EPYC).", "r²SCAN relaxation of the perfect cell in VASP, with core levels and Bader charges (144 atoms): 271 s on 16 vCPUs (Intel Xeon).", "r²SCAN single point in VASP, and its Bader charges in critic2, 2 runs (144 to 145 atoms): 191 s each on 16 vCPUs (AMD EPYC).", "r²SCAN single points without a core hole and with each, in VASP, from a semilocal warm-up, 3 runs (144 to 145 atoms): 248 to 344 s each on 16 vCPUs (AMD EPYC, Intel Xeon).", "HSE06 single point without a core hole, in VASP, from a semilocal warm-up, 2 runs (144 to 145 atoms): 608 to 646 s each on 16 vCPUs (AMD EPYC).", "HSE06 single point with a core hole, in VASP, from a semilocal warm-up, 4 runs (144 to 145 atoms): 469 to 1,044 s each on 16 vCPUs (AMD EPYC, Intel Xeon).", "PBEsol single points without a core hole and with each, in VASP, from a semilocal warm-up, 3 runs (144 to 145 atoms): 152 to 250 s each on 16 vCPUs (AMD EPYC, Intel Xeon).", "PBEsol single point without a core hole, in VASP, from a semilocal warm-up (144 atoms): 74 s on 16 vCPUs (Intel Xeon).", "r²SCAN relaxation in VASP, with core levels and a triplet's single point (289 atoms): 4,081 s on 32 vCPUs (AMD EPYC).", "r²SCAN relaxation of the perfect cell in VASP, with core levels (288 atoms): 513 s on 32 vCPUs (AMD EPYC).", "r²SCAN single points without a core hole and with each, in VASP, from a semilocal warm-up, 3 runs (288 to 289 atoms): 595 to 1,189 s each on 32 vCPUs (AMD EPYC, Intel Xeon)."]}